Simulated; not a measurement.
{"series": "The ions of Ir(O)X4, in the gas", "what_changes": "the ligand X", "about": "These values are gathered from the members' own records, and the series may have further members that aren't given here. A pair of members is compared in the methods that have both. The methods disagree on it if two put it in opposite orders, each by more than any stated margin, and it's otherwise too close to tell if one is within that margin. Signs are counted likewise. A percentage is null where the mean size is within the margin. Agreement between methods doesn't show that they're right.", "quantities": [{"quantity": "the vertical ionisation energy, in eV", "methods_and_checks": ["Single points in PySCF, in a triple-zeta basis with diffuse functions (quadruple zeta for CCSD(T)), on ωB97X-D3(BJ) structures, with a shared spin–orbit shift and, unless the value is vertical, zero-point energy. A member may never have been made. The check that follows covers only the members that are marked as within it. On 24 measured vertical ionisation energies of transition metals' compounds (d⁰ and d¹⁰ halides and oxides, metallocenes and two carbonyls), ωB97M-V is off by a mean of 0.22 eV (2.3%), which passes the limit of 5% that was set beforehand, as do its trends."], "members": [{"member": "IrOF4 (X = F)", "note": "ωB97M-V is 0.48 eV from CCSD(T) for this value, so the main value is unsure. CCSD(T) is unsure, since its triples move it by 0.83 eV for this value.", "ωB97M-V": 12.14, "PBE0-D3(BJ)": 11.89, "r²SCAN-D4": 11.33, "B2GP-PLYP-D3(BJ)": 11.28, "CCSD(T)": 11.66}, {"member": "IrOCl4 (X = Cl)", "note": "In ωB97M-V, IrOCl4⁺ at the neutral's structure is a mixture of spins (⟨S²⟩ is 0.36, against 0.00 for a pure singlet), and no energy is corrected for that. The run of IrOCl4⁺ at the neutral's structure with spin–orbit coupling didn't converge in its own spin, so its values lack that shift.", "ωB97M-V": 10.64, "PBE0-D3(BJ)": 10.31, "r²SCAN-D4": 9.98, "B2GP-PLYP-D3(BJ)": 10.61, "CCSD(T)": 10.4}, {"member": "IrOBr4 (X = Br)", "note": "In ωB97M-V, IrOBr4⁺ at the neutral's structure is a mixture of spins (⟨S²⟩ is 0.64, against 0.00 for a pure singlet), and no energy is corrected for that. The run of IrOBr4⁺ at the neutral's structure with spin–orbit coupling didn't converge in its own spin, so its values lack that shift.", "ωB97M-V": 9.94, "PBE0-D3(BJ)": 9.61, "r²SCAN-D4": 9.37, "B2GP-PLYP-D3(BJ)": 9.88, "CCSD(T)": 9.72}], "agreement": {"margin": 0.05, "all methods": {"on_each_member's_sign": {"agree": 3, "disagree": 0}, "on_each_pair's_order": {"agree": 3, "disagree": 0}}, "PBE0-D3(BJ) against ωB97M-V": {"on_each_member's_sign": {"agree": 3, "disagree": 0}, "on_each_pair's_order": {"agree": 3, "disagree": 0}, "mean_difference": -0.303, "mean_absolute_difference_as_percent_of_the_mean_size": 2.8, "mean_absolute_difference_in_changes_between_members_as_percent_of_their_mean_size": 3.6}, "r²SCAN-D4 against ωB97M-V": {"on_each_member's_sign": {"agree": 3, "disagree": 0}, "on_each_pair's_order": {"agree": 3, "disagree": 0}, "mean_difference": -0.68, "mean_absolute_difference_as_percent_of_the_mean_size": 6.2, "mean_absolute_difference_in_changes_between_members_as_percent_of_their_mean_size": 10.9}, "B2GP-PLYP-D3(BJ) against ωB97M-V": {"on_each_member's_sign": {"agree": 3, "disagree": 0}, "on_each_pair's_order": {"agree": 3, "disagree": 0}, "mean_difference": -0.317, "mean_absolute_difference_as_percent_of_the_mean_size": 2.9, "mean_absolute_difference_in_changes_between_members_as_percent_of_their_mean_size": 37.7}, "CCSD(T) against ωB97M-V": {"on_each_member's_sign": {"agree": 3, "disagree": 0}, "on_each_pair's_order": {"agree": 3, "disagree": 0}, "mean_difference": -0.313, "mean_absolute_difference_as_percent_of_the_mean_size": 2.9, "mean_absolute_difference_in_changes_between_members_as_percent_of_their_mean_size": 11.8}}}, {"quantity": "the adiabatic ionisation energy, in eV", "methods_and_checks": ["Single points in PySCF, in a triple-zeta basis with diffuse functions (quadruple zeta for CCSD(T)), on ωB97X-D3(BJ) structures, with a shared spin–orbit shift and, unless the value is vertical, zero-point energy. A member may never have been made. Each ion has the lowest form that any start reached. Other isomers weren't searched for, and may lie lower. The check that follows covers only the members that are marked as within it. On 23 measured adiabatic ionisation energies of transition metals' compounds (small oxides, carbonyls, Cp compounds and three monofluorides), ωB97M-V is off by a mean of 0.22 eV (2.9%), which passes the limit of 5% that was set beforehand, as do its trends."], "members": [{"member": "IrOF4 (X = F)", "ωB97M-V": 11.59, "PBE0-D3(BJ)": 11.39, "r²SCAN-D4": 11.01, "B2GP-PLYP-D3(BJ)": 11.08, "CCSD(T)": 11.36}, {"member": "IrOCl4 (X = Cl)", "note": "IrOCl4⁺ has 1 stretched or broken Ir–Cl bond (3.53 Å) and 1 new Cl–Cl contact at a bonding distance (1.97 Å). So this value isn't comparable with an intact ion's. The methods disagree on the form of IrOCl4⁺: another is lower in r²SCAN-D4 and B2GP-PLYP-D3(BJ), by up to 0.52 eV. In r²SCAN-D4 the adiabatic ionisation energy is above the vertical one, by up to 0.40 eV in electronic energy, which a method's own lowest structures and states couldn't give. These are single points on ωB97X-D3(BJ)'s, so at least one of the two values is poor there.", "ωB97M-V": 10.04, "PBE0-D3(BJ)": 10.16, "r²SCAN-D4": 10.37, "B2GP-PLYP-D3(BJ)": 10.02, "CCSD(T)": 10.09}, {"member": "IrOBr4 (X = Br)", "note": "IrOBr4⁺ has 1 stretched or broken Ir–Br bond (3.76 Å) and 1 new Br–Br contact at a bonding distance (2.27 Å). So this value isn't comparable with an intact ion's.", "ωB97M-V": 9.17, "PBE0-D3(BJ)": 9.24, "r²SCAN-D4": 9.41, "B2GP-PLYP-D3(BJ)": 9.11, "CCSD(T)": 9.15}], "agreement": {"margin": 0.05, "all methods": {"on_each_member's_sign": {"agree": 3, "disagree": 0}, "on_each_pair's_order": {"agree": 3, "disagree": 0}}, "PBE0-D3(BJ) against ωB97M-V": {"on_each_member's_sign": {"agree": 3, "disagree": 0}, "on_each_pair's_order": {"agree": 3, "disagree": 0}, "mean_difference": -0.00333, "mean_absolute_difference_as_percent_of_the_mean_size": 1.3, "mean_absolute_difference_in_changes_between_members_as_percent_of_their_mean_size": 13.2}, "r²SCAN-D4 against ωB97M-V": {"on_each_member's_sign": {"agree": 3, "disagree": 0}, "on_each_pair's_order": {"agree": 3, "disagree": 0}, "mean_difference": -0.00333, "mean_absolute_difference_as_percent_of_the_mean_size": 3.7, "mean_absolute_difference_in_changes_between_members_as_percent_of_their_mean_size": 37.6}, "B2GP-PLYP-D3(BJ) against ωB97M-V": {"on_each_member's_sign": {"agree": 3, "disagree": 0}, "on_each_pair's_order": {"agree": 3, "disagree": 0}, "mean_difference": -0.197, "mean_absolute_difference_as_percent_of_the_mean_size": 1.9, "mean_absolute_difference_in_changes_between_members_as_percent_of_their_mean_size": 20.2}, "CCSD(T) against ωB97M-V": {"on_each_member's_sign": {"agree": 3, "disagree": 0}, "on_each_pair's_order": {"agree": 3, "disagree": 0}, "mean_difference": -0.0667, "mean_absolute_difference_as_percent_of_the_mean_size": 1.0, "mean_absolute_difference_in_changes_between_members_as_percent_of_their_mean_size": 11.6}}}, {"quantity": "the adiabatic electron affinity, in eV", "methods_and_checks": ["Single points in PySCF, in a triple-zeta basis with diffuse functions (quadruple zeta for CCSD(T)), on ωB97X-D3(BJ) structures, with a shared spin–orbit shift and, unless the value is vertical, zero-point energy. A member may never have been made. Each ion has the lowest form that any start reached. Other isomers weren't searched for, and may lie lower. The check that follows covers only the members that are marked as within it. On 36 measured adiabatic electron affinities of transition metals' compounds (mostly oxides and carbonyls, with only two halides), ωB97M-V is off by a mean of 0.20 eV (9.8%), which passes the limit of 12% that was set beforehand, as do its trends."], "members": [{"member": "IrOF4 (X = F)", "ωB97M-V": 4.64, "PBE0-D3(BJ)": 4.43, "r²SCAN-D4": 4.15, "B2GP-PLYP-D3(BJ)": 4.46, "CCSD(T)": 4.53}, {"member": "IrOCl4 (X = Cl)", "ωB97M-V": 4.78, "PBE0-D3(BJ)": 4.54, "r²SCAN-D4": 4.33, "B2GP-PLYP-D3(BJ)": 4.59, "CCSD(T)": 4.59}, {"member": "IrOBr4 (X = Br)", "ωB97M-V": 4.61, "PBE0-D3(BJ)": 4.36, "r²SCAN-D4": 4.16, "B2GP-PLYP-D3(BJ)": 4.34, "CCSD(T)": 4.39}], "agreement": {"margin": 0.05, "all methods": {"on_each_member's_sign": {"agree": 3, "disagree": 0}, "on_each_pair's_order": {"agree": 2, "disagree": 0, "too_close_to_tell": 1}}, "PBE0-D3(BJ) against ωB97M-V": {"on_each_member's_sign": {"agree": 3, "disagree": 0}, "on_each_pair's_order": {"agree": 2, "disagree": 0, "too_close_to_tell": 1}, "mean_difference": -0.233, "mean_absolute_difference_as_percent_of_the_mean_size": 5.0, "mean_absolute_difference_in_changes_between_members_as_percent_of_their_mean_size": 23.5}, "r²SCAN-D4 against ωB97M-V": {"on_each_member's_sign": {"agree": 3, "disagree": 0}, "on_each_pair's_order": {"agree": 2, "disagree": 0, "too_close_to_tell": 1}, "mean_difference": -0.463, "mean_absolute_difference_as_percent_of_the_mean_size": 9.9, "mean_absolute_difference_in_changes_between_members_as_percent_of_their_mean_size": 23.5}, "B2GP-PLYP-D3(BJ) against ωB97M-V": {"on_each_member's_sign": {"agree": 3, "disagree": 0}, "on_each_pair's_order": {"agree": 2, "disagree": 0, "too_close_to_tell": 1}, "mean_difference": -0.213, "mean_absolute_difference_as_percent_of_the_mean_size": 4.6, "mean_absolute_difference_in_changes_between_members_as_percent_of_their_mean_size": 52.9}, "CCSD(T) against ωB97M-V": {"on_each_member's_sign": {"agree": 3, "disagree": 0}, "on_each_pair's_order": {"agree": 2, "disagree": 0, "too_close_to_tell": 1}, "mean_difference": -0.173, "mean_absolute_difference_as_percent_of_the_mean_size": 3.7, "mean_absolute_difference_in_changes_between_members_as_percent_of_their_mean_size": 64.7}}}, {"quantity": "the peak of the total cross section for ionisation by electrons, in Å²", "methods_and_checks": ["The binary-encounter-Bethe (BEB) model, on PySCF's Hartree–Fock orbitals with its threshold moved to DFT's ionisation energy, or on G₀W₀'s levels from ωB97X-D3(BJ). Both have core potentials beyond Ne. On 1 measured peak cross section of a transition metal's compound, BEB on Hartree–Fock's levels is off by 0.30 Å² (2.0%), but that is too few to judge."], "members": [{"member": "IrOF4 (X = F)", "BEB on Hartree–Fock's levels": 8.57, "BEB on G₀W₀'s levels": 10.8}, {"member": "IrOCl4 (X = Cl)", "BEB on Hartree–Fock's levels": 17.2, "BEB on G₀W₀'s levels": 20.1}, {"member": "IrOBr4 (X = Br)", "BEB on Hartree–Fock's levels": 20.3, "BEB on G₀W₀'s levels": 23.9}], "agreement": {"BEB on G₀W₀'s levels against BEB on Hartree–Fock's levels": {"on_each_member's_sign": {"agree": 3, "disagree": 0}, "on_each_pair's_order": {"agree": 3, "disagree": 0}, "mean_difference": 2.91, "mean_absolute_difference_as_percent_of_the_mean_size": 18.9, "mean_absolute_difference_in_changes_between_members_as_percent_of_their_mean_size": 11.7}}}, {"quantity": "the mean static electronic polarisability, in Å³", "methods_and_checks": ["ωB97M-V without its VV10 term, in PySCF, with all electrons in x2c-TZVPPall and diffuse functions. The polarisability is the electronic part alone, from the dipole in small static fields. The check that follows covers only the members that are marked as within it. On 16 measured polarisabilities (of hydrides, halides, three metallocenes and OsO4), ωB97M-V is off by a mean of 0.31 Å³ (3.6%), which passes the limit of 6% that was set beforehand, as do its trends."], "members": [{"member": "IrOF4 (X = F)", "ωB97M-V": 6.95}, {"member": "IrOCl4 (X = Cl)", "ωB97M-V": 16.1}, {"member": "IrOBr4 (X = Br)", "ωB97M-V": 20.9}]}]}